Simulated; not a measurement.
{"formula": "HfTi5Al3", "space_group": "P6_3/mcm", "property": "orbital make-up of the electronic states", "method": {"name": "r²SCAN, with Löwdin's projections of the states", "program": "our DFT code", "known_error": "In our tests on 61 crystals, our DFT code and VASP agreed within 0.05 eV on a centre and 1 point on a share nine times in ten, but another choice of orbitals often changes a share by 10 to 60% of itself, and typically moves a centre by 0.1 eV, or by 0.3 for an early metal's d and 0.7 for a metal's p."}, "notes": ["Our DFT code projects the states on free atoms' orbitals, made orthogonal by Löwdin's method, and our own script averages over energy, so counts and shares are approximate.", "A shell's centre is the mean energy of the middle 80% of its filled states, over all its element's atoms, and its marks are the means around their 10% and 90% points. Its count includes its share of the bonds, so a formally empty shell has one too.", "Energies are from the Fermi level, and states are counted down to −17 eV. A shell may have gaps between its marks, so its centre is a mean and needn't be a level. Weight in a distant band can pull a mark far out, and the centre too.", "Densities of states are of both spins, and are converged to about 5%, except beside narrow peaks and in dips. Those at the Fermi level are averaged over about 0.1 eV, so beside a steep edge they take in its tail.", "The rest of the states lies in shells that aren't named, such as most elements' outer s, or in no orbital, as between the atoms. Most metals' empty p shells aren't projected on, so their neighbours' counts and shares take in part of that weight.", "These states are calculated without spin–orbit coupling, which would split Hf 5d."], "caution": "The crystal's structure or ground state is in some doubt; see the notes after the results.", "structure": {"cell": {"a": 7.942, "c": 5.635}, "sites": [["Hf", "2b", 0, 0, 0], ["Ti", "4d", "1/3", "2/3", 0], ["Ti", "6g", 0.3385, 0, 0.25], ["Al", "6g", 0.6666, 0, 0.25]], "relaxed_in": "r²SCAN", "starting_structure": "a calculated one from the Alexandria database"}, "values": {"filled_shells": {"Hf 5d": {"electrons_per_atom": 3.2, "centre_eV": -1.75, "lower_mark_eV": -4.6, "upper_mark_eV": -0.3}, "Ti 3d": {"electrons_per_atom": 2.9, "centre_eV": -1.28, "lower_mark_eV": -3.4, "upper_mark_eV": -0.2}, "Al 3p": {"electrons_per_atom": 2.6, "centre_eV": -2.27, "lower_mark_eV": -4.6, "upper_mark_eV": -0.8}}, "states_at_the_fermi_level_per_eV_per_atom": 1.0, "mean_states_per_eV_per_atom_in_ranges_from_the_fermi_level": {"−1.5 to 0 eV": 1.06, "−0.3 to 0 eV": 0.91, "0 to 0.3 eV": 0.97, "0 to 1.5 eV": 0.91}, "shares_at_the_fermi_level_percent": {"Ti 3d": 77, "Hf 5d": 9, "Al 3p": 6, "the rest": 7}, "states_at_the_fermi_level_per_eV_per_atom_of_its_element": {"Hf 5d": 0.85, "Ti 3d": 1.4, "Al 3p": 0.19}}, "ground_state": {"method": "r²SCAN", "program": "our DFT code", "energy_above_hull_meV_per_atom": 35, "magnetic_order": "antiferromagnetic"}, "notes_on_the_results": {"notes": ["Within 1.5 eV of the Fermi level the density of states, per eV and atom and averaged over about 0.1 eV, is highest (1.44) at +1.35 eV. Within 1.5 eV of the Fermi level it is lowest (0.19) at +0.45 eV.", "The remaining notes are on the crystal's structure and ground state.", "DFT often gives a metal weak moments that the real one lacks, so this one's may not be real."]}, "run_times": {"this_property": ["Our DFT code, r²SCAN single point with density of states (18 atoms, 175 k-points, 1,200-point k-mesh for the density of states, spin-polarised): 1.9 min on 16 vCPUs (AMD EPYC)."]}}